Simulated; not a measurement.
{"formula": "SnS2", "space_group": "P-3m1", "property": "the electronic and static permittivities, Born charges and optical vibrations at Γ", "method": {"name": "the dielectric response, starting from the crystal as relaxed in r²SCAN+D3", "program": "our DFT code", "run_in": "r²SCAN+D3", "as_run": ["Our DFT code calculated the response to a field and the vibrations at Γ by perturbation theory in r²SCAN+D3, for the relaxed crystal. The k-mesh may be coarse for the vibrations. It wasn't refined further, since a small error in their forces would change the static permittivity by under 4%."], "by_quantity": ["birefringence: r²SCAN+D3, of the electrons alone, at long wavelengths; in size", "refractive index: r²SCAN+D3, of the electrons alone, at long wavelengths"], "in_general": "Perturbation theory gives the electronic permittivity and, except in most magnets, the Born charges. Where it can't take the ground state's functional, another stands in. Harmonic vibrations give the ions' part. Against measurements, r²SCAN's electronic permittivity was typically 5% off (HSE06's 2%), at worst 31% high or 66% low, and the top frequency 3%. Across 120 crystals, r²SCAN's static permittivity was typically 4% off below 20, and 21% above. Our DFT code gives the electrons' response and force constants. A repeat uses VASP. Our own scripts take slopes where runs give only forces or Berry phases, impose symmetry and sum rules, find the modes, and apply Gonze and Lee's formulas."}, "caution": "Some of these results are doubtful; see the notes after them.", "structure": {"cell": {"a": 3.659, "c": 5.954}, "sites": [["Sn", "1a", 0, 0, 0], ["S", "2d", "1/3", "2/3", 0.2455]], "relaxed_in": "r²SCAN+D3", "starting_structure": "a measured one from the Crystallography Open Database"}, "values": {"electronic_permittivity": 6.72, "static_permittivity": 13.1, "refractive_index": 2.593, "birefringence": 0.459, "lowest_optical_vibration_at_Γ_in_cm⁻¹": 209, "highest_vibration_at_Γ_without_the_longitudinal_shift_in_cm⁻¹": 345, "highest_vibration_at_Γ_with_the_longitudinal_shift_in_cm⁻¹": 360}, "notes_on_the_results": {"notes": ["Our DFT code calculated the response to a field and the vibrations at Γ by perturbation theory in r²SCAN+D3, for the relaxed crystal. The k-mesh may be coarse for the vibrations. It wasn't refined further, since a small error in their forces would change the static permittivity by under 4%.", "Electronic permittivity ε∞, with the ions held: 7.49 in the plane of a and b and 5.19 along c, with a mean of 6.72. Well below the gap and above the vibrations, the mean gives a refractive index of 2.593, and the birefringence is 0.459, with the lower index for a field along c.", "Born charges in e, as means over directions: Sn +3.86 (principal values +1.80, +4.89 and +4.89), S −1.93 (principal values −2.45, −2.45 and −0.90).", "Static permittivity, with the ions free and the cell held: 16.8 in the plane of a and b and 5.65 along c, with a mean of 13.1. Of the 6.39 that the ions add to the mean, 6.24 comes from the vibration at 209 cm⁻¹ (kinetic energy 65% S and 35% Sn). The polar vibrations' mean frequency, weighted by what each adds and taken over inverse squares, is 211 cm⁻¹.", "Optical vibrations at Γ, without the longitudinal shift, in cm⁻¹: 209* (×2), 211 (×2), 320, 345*. Those marked * are infrared-active. The lowest one's kinetic energy is 65% S and 35% Sn, and the highest one's 65% S and 35% Sn. With the field that a long polar wave brings, the highest frequency in any direction is 360 cm⁻¹."]}, "run_times": {"this_calculation": ["Our DFT code, r²SCAN+D3 DFPT Γ-point phonons, permittivity and Born charges with their ground state (3 atoms, 243 k-points, 400-point k-mesh for the field's response in a reduced basis): 69 s on 4 vCPUs (Intel Xeon)."]}}